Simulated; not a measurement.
{"formula": "IrS2", "space_group": "Pnma", "property": "the gap and the moments in a hybrid functional", "method": {"name": "a hybrid functional, starting from the crystal as relaxed in r²SCAN", "program": "dft", "settings": {"hybrid": "r2SCANh"}, "run_in": "r²SCANh", "as_run": ["The DFT code calculated the crystal as relaxed in r²SCAN, with no atom moved, in r²SCANh, which has 10% exact exchange at every range, with the rest of exchange and correlation from r²SCAN."], "in_general": "Bands and any moments are made self-consistent in the hybrid from the ground state's magnetic order, with atoms held and without spin–orbit coupling. The less a crystal screens, the more exact exchange it needs. In our tests against 125 nonmagnetic solids' measured gaps, HSE06 was mostly nearer where PBE0 gave under 5 eV, which averaged 0.5 too wide. PBE0 was nearer above. Beyond 6.5 eV both fell short. The DFT code gives the levels and the moments, and our own scripts find the band edges among them."}, "notes": ["The DFT code calculated the crystal as relaxed in r²SCAN, with no atom moved, in r²SCANh, which has 10% exact exchange at every range, with the rest of exchange and correlation from r²SCAN."], "structure": {"cell": {"a": 19.947, "b": 3.58, "c": 5.655}, "sites": [["Ir", "4c", 0.0773, 0.25, 0.0733], ["Ir", "4c", 0.3039, 0.25, 0.0588], ["S", "4c", 0.1236, 0.25, 0.4531], ["S", "4c", 0.2633, 0.25, 0.6793], ["S", "4c", 0.3591, 0.25, 0.4366], ["S", "4c", 0.4914, 0.25, 0.7232]], "relaxed_in": "r²SCAN", "starting_structure": "a measured one from the Crystallography Open Database"}, "values": {"band_gap_by_r²SCANh_in_eV": 1.11}, "notes_on_the_results": {"notes": ["Band gap (r²SCANh): 1.11 eV, indirect, from a point near k = (0.08, 0.15, 0.19) to a point near k = (0, 0, 0.1). At their nearest, the two edges' k-points lie 0.29 Å⁻¹ apart. The least direct gap is 1.20 eV, at a point near k = (0, 0, 0.1). r²SCAN's own gap is 0.63 eV, and its least direct gap is 0.74 eV. Here k is in the reciprocal axes of the conventional cell."]}, "run_times": {"this_calculation": ["r²SCANh single point, 2 runs (24 atoms, 42 k-points): 78 s to 2.9 min each on 32 vCPUs (AMD EPYC).", "r²SCANh single point with band energies (24 atoms, 42 k-points, bands at 9 k-points): 2.1 min on 32 vCPUs (AMD EPYC).", "Together these used 3.4 vCPU-hours."]}}